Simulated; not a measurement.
{"formula": "SnO2", "space_group": "P4_2/mnm", "property": "point defect", "of": {"defect": "B on O's site"}, "method": {"name": "DD-RSH-CAM supercell at one k-point, with the atoms relaxed from where r²SCAN left them after a search in PBEsol, and corrected for its size, with r²SCAN's changes of energy in a larger supercell of 144 atoms", "program": "VASP 6.6.1, with our DFT code for the band gap and the permittivities, and pydefect 0.10.1 for the correction", "known_error": "This sort of defect wasn't checked systematically, but donors' levels deeper than 0.1 eV were 0.4 eV from measured ones on average, and anion vacancies' 0.2 eV; those tests had no larger supercell and no relaxation in the hybrid. This method failed a later check on impurities of many sorts, though it would have passed without the cases in Ge. It missed 6 of 24 measured levels, and we allowed at most a fifth. With each missed one put at a band edge, it was off by 19% of the gap on average, and a guess of mid-gap by 28%. That leaves out 82 more, which it hadn't settled or hadn't been run for. Of the 17 in hosts other than Ge it missed 3, and was off by 14%, against that guess's 25%."}, "notes": ["Charges from +3 to −3 were calculated, in a supercell of 72 atoms whose images lie 9.5 Å apart. There, at one mean-value k-point, away from Γ, VASP relaxed 29 defect structures with PBEsol, and then, with r²SCAN, the best at each charge that the defect held. A relaxation stops, often at its first step in the second functional, once it is predicted to gain under 4 meV more in the first or 8 meV in the second, and that gain is counted. One that runs out of steps may have up to 50 meV left. The size correction (after Kumagai and Oba) uses a static permittivity of 9.6 to 11.9 by axis.", "In our tests on nine oxides of Zn, Cd or main-group metals, DD-RSH-CAM's gap was always wider than the measured one, by 0.7 eV on average. So this gap may be too wide, and levels may lie nearer one edge or both than is given.", "The remaining notes are on the crystal's structure and ground state.", "The gap of an oxide of Zn, Cd, In or tetravalent Sn in r²SCAN is often half the real one."], "caution": "Some of these results are doubtful; see the notes after them.", "values": {"host_band_gap_eV": 4.15, "stable_charges": null, "transition_levels": [{"charges": "+3/+2", "above_valence_band_eV": null, "below_conduction_band_eV": null}, {"charges": "+2/+1", "above_valence_band_eV": null, "below_conduction_band_eV": null}, {"charges": "+1/0", "above_valence_band_eV": null, "below_conduction_band_eV": null}]}, "structure": {"cell": {"a": 4.76, "c": 3.201}, "sites": [["Sn", "2a", 0, 0, 0], ["O", "4f", 0.3059, 0.3059, 0]], "relaxed_in": "r²SCAN", "starting_structure": "a measured one from the Crystallography Open Database"}, "ground_state": {"method": "r²SCAN", "program": "our DFT code", "energy_above_hull_meV_per_atom": 0, "magnetic_order": "none"}, "notes_on_the_results": {"notes": ["VASP then relaxed the perfect cell and five of the defect's structures in DD-RSH-CAM, on the same lattice. The perfect cell's atoms hardly moved. The valence-band top is the perfect cell's highest level, moved by r²SCAN's step from its k-point to the true top. The gap of 4.15 eV is DD-RSH-CAM's by our DFT code on r²SCAN's structure, plus the 0.01 eV by which relaxing widened it at the cell's k-point. These values leave out spin–orbit coupling, which hardly changes the ground state's gap. DD-RSH-CAM's share of exact exchange falls from 100% at short range to 24% at long range, which is the inverse of the crystal's electronic permittivity, and is half way between at 0.3 Å.", "With r²SCAN, VASP also relaxed the states that are stable or nearly so in a larger supercell, of 144 atoms whose images lie 13.5 Å apart, and corrected them likewise. That changed their energies by +0.24 eV at +3 and +0.15 eV at +2. DD-RSH-CAM wasn't run in that cell, and its energies at those charges are given the same changes.", "As the Fermi level rises through the gap, the defect's charge seems to go from +3 to +2, then +1, then 0. (+3/+2) isn't settled: at a charge of +2, the study in r²SCAN, with self-interaction taken out, traps its electron, and the hybrid binds it less than that study does, and by under 0.6 eV if at all, starting from a structure from that study. Whatever that state's energy, the charges +3 and +1 cross 4.00 eV above the valence-band top and 0.15 eV below the conduction-band bottom. (+2/+1) isn't settled: at a charge of +2, the study in r²SCAN, with self-interaction taken out, traps its electron, and the hybrid binds it less than that study does, and by under 0.6 eV if at all, starting from a structure from that study. The charge of +1 may not be stable at all, since the state at a charge of +2 may lie lower. (+1/0) is shallow: no deeper state of its electron was found, and a hydrogen-like model with a calculated band mass of 0.22 free-electron masses binds it by roughly 0.025 eV. No negative state was found to be stable in the gap.", "Counting from the valence-band top, the study from r²SCAN's energies, in HSE06's gap of 2.8 eV, has (+3/+2) at 2.50 eV; (+2/+1) not settled; (+1/0) not settled. That puts (+3/+2) 0.34 eV below HSE06's conduction-band bottom. That study's energy at a charge of +2 isn't plain r²SCAN's, whose self-interaction tends to spread a carrier. The trapped electron's energy is taken from its orbital, as calculated in the same structure without that carrier. Not all of that study's levels are settled.", "At a charge of +1, it has 3 O at 1.45 Å and 1 Sn at 2.24 Å, where O had 3 Sn at 2.06 Å (of which 2 Sn are now 3.13 to 4.05 Å away), and lies 2.4 Å off the site. At a charge of +3, it has 4 O at 1.44 to 1.52 Å, where O had 3 Sn at 2.06 Å (of which 3 Sn are now 2.79 to 3.04 Å away), and lies 1.9 Å off the site, and one O atom has moved 2.8 Å towards the defect's site.", "The defect's own relaxation in DD-RSH-CAM gained 0.23 eV at +3, 0.08 eV at +1, 0.02 eV at 0 and 0.02 eV at −1. With self-interaction taken out, the study in r²SCAN traps an electron 0.34 eV from the conduction-band bottom, at a charge of +2. Methods can differ by half an eV or more on such a carrier, even on one structure.", "These further numbers aren't settled. A state at a charge of +2 isn't counted, since a carrier is bound less than in r²SCAN with its self-interaction taken out. If it is counted, then by DD-RSH-CAM's own states, at +3, +2, +1, 0 and −1, (+3/+2) lies 0.22 eV below the conduction-band bottom, and (+2/+1) lies 0.07 eV below the conduction-band bottom.", "No charge more positive than +3 was calculated, though it may reach one, so a level may be missing. At a charge of +1 it has moved so far that it is really an interstitial beside a vacancy. Only the nearest neighbours are listed, so longer bonds may be left out.", "This defect has settled charges or levels only in r²SCAN, so no other functional confirms them."]}, "run_times": {"this_property": ["Our DFT code, r²SCAN DFPT permittivity and Born charges with their ground state (6 atoms, 192 k-points, further k-points of its own for the field's response): 23 s on 4 vCPUs (Intel Xeon 6975P-C).", "Our DFT code, RPA@r²SCAN dielectric matrix at one q-point with its ground state (6 atoms, 8 k-points, 651 empty bands, 150 eV screening cutoff): 4 s on 4 vCPUs (AMD EPYC).", "Our DFT code, DD-RSH-CAM single point (6 atoms, 175 k-points): 8 s on 16 vCPUs (AMD EPYC).", "Our DFT code, r²SCAN single point (6 atoms, 175 k-points): 2 s on 4 vCPUs (AMD EPYC).", "Our DFT code, HSE06 single point (6 atoms, 175 k-points): 9 s on 16 vCPUs (AMD EPYC).", "Our DFT code, r²SCAN single point with band energies (6 atoms, 250 k-points, bands at 4 k-points): 5 s on 4 vCPUs (AMD EPYC).", "Our DFT code, r²SCAN DFPT Γ-point phonons, permittivity and Born charges with their ground state (6 atoms, 192 k-points, further k-points of its own for the field's response): 4 s on one H100 GPU.", "pydefect, finite-size charge corrections, 37 runs: 1 to 4 s each on 4 vCPUs (AMD EPYC), summing to 90 s.", "Its runs, timed or not, include those on the perfect crystal, and the semilocal search for the defect's structures."]}}